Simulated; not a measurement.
{"formula": "Mg2ZnTeO6", "space_group": "R3", "property": "effective masses", "method": {"name": "r²SCAN without spin–orbit coupling or phonons, as the bare bands' conductivity masses, averaged over each edge's carriers at 300 K", "program": "The DFT code and BoltzTraP2 26.3.1", "known_error": "We have no test on bands as narrow as its holes', whose masses depend strongly on the functional, and whose real carriers often hop as small polarons, while in our tests the electrons' masses of 12 semiconductors were 8% off HSE06's."}, "notes": ["A carrier's mass is the harmonic mean over directions.", "The distance to the next band is the least at one k-point, among the states within 0.1 eV of the edge.", "Coordinates of k are in the reciprocal axes of the conventional cell.", "The remaining notes are on the crystal's structure and ground state.", "The gap in r²SCAN is typically 20 to 30% too narrow, by our tests."], "values": {"electron_mass_mₑ": 0.39, "electron_masses_by_direction_mₑ": {"in the ab plane": 0.41, "along c": 0.37}, "electron_density_of_states_mass_mₑ": 0.38, "effective_density_of_conduction_states_at_300_K_per_cm3": 6e+18, "conduction_bottom_at": "Γ", "distance_to_the_next_conduction_band_eV": 4.36, "hole_mass_mₑ": 3.1, "hole_masses_by_direction_mₑ": {"in the ab plane": 4.0, "along c": 2.2}, "hole_density_of_states_mass_mₑ": 5.1, "effective_density_of_valence_states_at_300_K_per_cm3": 2.9e+20, "valence_top_at": "near k = (0, 0, 0.59)", "distance_to_the_next_valence_band_eV": 0.1}, "structure": {"cell": {"a": 5.161, "c": 13.894}, "sites": [["Mg", "3a", 0, 0, 0], ["Mg", "3a", 0, 0, 0.49], ["Zn", "3a", 0, 0, 0.2162], ["Te", "3a", 0, 0, 0.6953], ["O", "9b", 0.001, 0.7099, 0.6043], ["O", "9b", 0.0299, 0.3351, 0.7639]], "relaxed_in": "r²SCAN", "starting_structure": "a calculated one from the Alexandria database"}, "ground_state": {"method": "r²SCAN", "program": "dft", "energy_above_hull_meV_per_atom": 25, "magnetic_order": "none"}, "run_times": {"this_property": ["r²SCAN single point with band energies (10 atoms, 98 k-points, bands at 78 k-points): 14 s on 4 vCPUs (AMD EPYC).", "r²SCAN single point with band energies, 4 runs (10 atoms, 98 k-points): from 7 s (bands at 320 k-points) to 14 s (bands at 290 k-points) on 16 vCPUs (AMD EPYC), summing to 42 s.", "BoltzTraP2, band interpolation and Boltzmann transport (10 atoms, 3 bands, 605 irreducible k-points): 5 s on 4 vCPUs (AMD EPYC).", "Together these used 12 vCPU-minutes."]}}